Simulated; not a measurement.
{"formula": "BaSrMg2Si2", "space_group": "P4mm", "property": "band gap", "method": {"name": "HSE06, without phonons or spin–orbit coupling", "program": "dft", "known_error": "In our tests HSE06 closed several narrow gaps, of up to 0.3 eV, and an optical one of 0.75 eV. A zero can also be false where the real crystal has a lower symmetry."}, "structure": {"cell": {"a": 4.596, "c": 7.728}, "sites": [["Ba", "1a", 0, 0, 0], ["Sr", "1b", 0.5, 0.5, 0.3254], ["Mg", "2c", 0.5, 0, 0.6562], ["Si", "1a", 0, 0, 0.4457], ["Si", "1b", 0.5, 0.5, 0.863]], "relaxed_in": "r²SCAN", "starting_structure": "a calculated one from the Open Quantum Materials Database"}, "values": {"band_gap_eV": 0.0}, "ground_state": {"method": "r²SCAN", "program": "dft", "energy_above_hull_meV_per_atom": 9, "band_gap_eV": 0.0, "magnetic_order": "none"}, "notes_on_the_results": {"notes": ["The valence and conduction bands overlap, by at least 0.25 eV."]}, "run_times": {"this_property": ["HSE06 single point with band energies (6 atoms, 108 k-points, bands at 5 k-points): 46 s on 16 vCPUs (AMD EPYC)."]}}